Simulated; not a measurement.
{"formula": "VCr3Al", "space_group": "Cm", "property": "Bader charges", "method": {"name": "r²SCAN, with Bader's analysis of the density", "program": "our DFT code", "known_error": "In our tests on over 100 crystals, our DFT code's and VASP's mean charges of an element differed by 0.01 e in the median, and by about 0.3 e at most, in perchlorates, where our DFT code's match a calculation with all the electrons."}, "notes": ["A Bader charge is not an oxidation state: in a salt it's usually smaller, and in an alloy it also counts how the atoms share the space.", "Our own script averages the atoms' charges, and gives any maximum of the density on a bond between two like atoms of a non-metal or metalloid to those atoms.", "Electrons between the atoms, as in an electride, count as an atom's unless the density has a maximum there.", "The remaining notes are on the crystal's structure and ground state.", "r²SCAN puts the magnetic metals Cr, Fe and Co too low in energy beside many of their compounds, so one that has been made can seem unstable, most of all where that element is among its competing phases.", "r²SCAN can give a metal moments that are too large, or that the real one lacks, and can choose the wrong order."], "structure": {"cell": {"a": 9.493, "b": 2.999, "c": 6.646, "beta": 134.78}, "sites": [["V", "2a", 0, 0, 0], ["Cr", "2a", 0.195, 0, 0.7763], ["Cr", "2a", 0.4158, 0, 0.6196], ["Cr", "2a", 0.6152, 0, 0.3987], ["Al", "2a", 0.8106, 0, 0.2006]], "relaxed_in": "r²SCAN", "starting_structure": "a calculated one from the Alexandria database"}, "values": {"mean_charges_e": {"V": 0.4, "Cr": -0.21, "Al": 0.23}, "mean_basin_volumes_Å3": {"V": 12.2, "Cr": 14.0, "Al": 12.9}}, "ground_state": {"method": "r²SCAN", "program": "our DFT code", "energy_above_hull_meV_per_atom": 58, "magnetic_order": "antiferromagnetic"}, "run_times": {"this_property": ["Our DFT code, r²SCAN single point with Bader charges (10 atoms, 640 k-points, spin-polarised): 50 s on 16 vCPUs (AMD EPYC)."]}}